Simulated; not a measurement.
{"formula": "HgIn2ZrBr6", "space_group": "R3", "property": "spin–orbit splittings at the band edges", "method": {"name": "r²SCAN with spin–orbit coupling", "program": "dft", "known_error": "In our tests on 11 semiconductors with no atom heavier than tellurium, r²SCAN's split-off energies were typically 5% under the measured ones (in Carrier and Wei, arXiv:cond-mat/0403409), while its gaps are usually too narrow, and its spin splittings have had only one test against measurement (Sakano et al., arXiv:1205.3005)."}, "notes": ["The bands, and so the gap, were made self-consistent with spin–orbit coupling, with no atom moved.", "Coordinates of k are in the reciprocal axes of the conventional cell.", "The remaining notes are on the crystal's structure and ground state.", "The gap of a halide in r²SCAN+rVV10 is typically 25 to 35% too narrow, by our tests."], "values": {"r²SCAN_gap_without_the_coupling_eV": 2.03, "r²SCAN_gap_with_the_coupling_eV": 1.96, "valence_top_at": "near k = (0, 0, 0.62)", "conduction_bottom_at": "near k = (0.31, 0.01, 0.5)", "valence_spin_splitting_meV": 52, "conduction_spin_splitting_meV": 32, "conduction_spin_splitting_coefficient_α_eV_Å": 0.18}, "structure": {"cell": {"a": 7.42, "c": 23.278}, "sites": [["Hg", "3a", 0, 0, 0], ["In", "3a", 0, 0, 0.1415], ["In", "3a", 0, 0, 0.671], ["Zr", "3a", 0, 0, 0.5028], ["Br", "9b", 0.0827, 0.3221, 0.4393], ["Br", "9b", 0.0875, 0.7394, 0.237]], "relaxed_in": "r²SCAN+rVV10", "starting_structure": "a calculated one from the Alexandria database"}, "ground_state": {"method": "r²SCAN+rVV10", "program": "dft", "energy_above_hull_meV_per_atom": 93, "magnetic_order": "none"}, "notes_on_the_results": {"notes": ["Without the coupling, neither edge is a threefold level that lies clear of the other bands, so no split-off energy is given.", "Spins at the valence edge: the band's two branches lie 52 meV apart. The edge lies 0.169 Å⁻¹ from Γ, where time reversal makes them meet, and 53 meV higher than the band there. That is more than the splitting, so the edge has been moved by something else, and no linear coefficient describes it. Close to Γ the band's branches part by 2αk, with α of 0.25 eV Å along [0 0 1] and 0.12 across it, which doesn't count as the edge's.", "Spins at the conduction edge: the band's two branches lie 32 meV apart. The edge lies 0.184 Å⁻¹ from the zone-boundary point k = (0.5, 0, 0.5), where time reversal makes them meet, and 15 meV lower than the band there. Near that point they part by 2αk, with a linear coefficient α of 0.18 eV Å roughly along [3 3 1], 0.06 roughly along [3 −3 −1], and next to nothing at right angles to both. The spins mix Rashba's pattern with a radial one. Their component along any one axis makes up at most 88% of their squared length, with each direction of k weighted by its splitting squared. The points that are equivalent to it, or nearly, have other axes, and over them all the share is 40%. Rashba's pattern makes up 49% of the spins' squared length, with the same weights."]}, "run_times": {"this_property": ["r²SCAN single point, 2 runs (10 atoms): 32 s (25 k-points) and 67 s (100 k-points) on 4 vCPUs (Intel Xeon).", "r²SCAN single point with band energies, 4 runs (10 atoms, 25 k-points): from 29 s (bands at 15 k-points) to 49 s (bands at 31 k-points) on 4 vCPUs (Intel Xeon), summing to 2.6 min.", "r²SCAN+SOC single point with band energies (10 atoms, 25 k-points, with a search for the band edges over many further k-points): 37 s on 16 vCPUs (Intel Xeon).", "Together these used 27 vCPU-minutes."]}}